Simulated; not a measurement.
{"formula": "TiZn3", "space_group": "Pm-3m", "property": "shifts of the vibrations at Γ with pressure", "method": {"name": "harmonic modes at Γ, from force constants by displacements in r²SCAN, in cells with 2% less and more volume, with the shape and atoms relaxed, in the same magnetic order", "program": "The DFT code, with our own scripts for the modes and their slopes", "known_error": "In our only test on a metal, Sb, the slope was nearly twice the measured one, while in 14 insulators without moments, half of 62 measured slopes, all under 10 cm⁻¹ per GPa, were met within 0.4."}, "notes": ["A Grüneisen parameter is −d ln ν/d ln V, and a slope is that times the frequency over the bulk modulus, both at zero pressure and 0 K.", "In our tests, two codes' Grüneisen parameters differed by up to 0.15 for lines above 170 cm⁻¹, and mostly by up to 0.4 for those from 90 to 150, and none under 90 was compared. For a line near 90 cm⁻¹ that pressure softens fast, they were −5.9 and −4.4.", "In our tests on 20 non-magnetic metals in r²SCAN, 1.5 times the k-points along each axis changed the highest line's Grüneisen parameter by 3% or less in 18, and by 10 and 14% in the other two.", "The k-points can move a metal's low modes far: in our tests a denser mesh raised one by half in one metal, and made a large imaginary one real in another."], "caution": "Some of these results are doubtful; see the notes after them.", "structure": {"cell": {"a": 3.878}, "sites": [["Ti", "1a", 0, 0, 0], ["Zn", "3c", 0, 0.5, 0.5]], "relaxed_in": "r²SCAN", "starting_structure": "a measured one from the Crystallography Open Database"}, "values": {"highest_mode_slope_cm-1_per_GPa": 4.2, "highest_mode_gruneisen_parameter": 1.73, "least_gruneisen_parameter_of_modes_from_50_cm-1": 1.73, "modes": [{"frequency_cm-1": 149, "symmetry": "T2u", "allowed_in": "neither Raman nor infrared", "gruneisen_parameter": 1.8, "slope_cm-1_per_GPa": 2.4, "kinetic_energy_and_motion": "Zn 100%"}, {"frequency_cm-1": 151, "symmetry": "T1u", "allowed_in": "infrared", "gruneisen_parameter": 1.9, "slope_cm-1_per_GPa": 2.5, "kinetic_energy_and_motion": "Zn 91%"}, {"frequency_cm-1": 267, "symmetry": "T1u", "allowed_in": "infrared", "gruneisen_parameter": 1.73, "slope_cm-1_per_GPa": 4.2, "kinetic_energy_and_motion": "Ti 72%, Zn 28%"}], "bulk_modulus_GPa": 112}, "ground_state": {"method": "r²SCAN", "program": "dft", "energy_above_hull_meV_per_atom": 1, "magnetic_order": "antiferromagnetic"}, "notes_on_the_results": {"notes": ["If it's really a metal, free electrons largely hide the infrared lines.", "A separate calculation of its harmonic spectrum, by frozen waves, found no imaginary mode at its own wavevectors.", "The remaining notes are on the crystal's structure and ground state.", "Only some starts reach its moments, and DFT often gives such a metal moments that the real one lacks, so this one's may not be real."]}, "run_times": {"this_property": ["r²SCAN relaxation in a fixed cell, 3 runs (8 atoms, 9×9×9 k-mesh, spin-polarised, 1 step): 5 to 8 s each on 16 vCPUs (Intel Xeon), summing to 20 s.", "r²SCAN finite-difference Γ-point phonons with their ground state, 3 runs (8 atoms, 9×9×9 k-mesh, spin-polarised): 72 s to 2.9 min each on 16 vCPUs, summing to 5.9 min.", "Together these used 1.7 vCPU-hours."]}}